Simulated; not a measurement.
{"step": "Ti(NH)Cl2* → TiNCl2* + H*", "face": "TiN(100)", "about": "Part of a network of reactions for the thermal atomic layer deposition of TiN on itself. The slab was cut from the crystal at rev-vdW-DF2's lattice (a = 4.230 Å), and is 6.4 Å thick, with its lowest 50% of atoms held and N and Ti outermost. In rev-vdW-DF2 it had the lowest surface energy of 6 endings with the film's own formula, of 6 low-index faces that aren't polar, each in its smallest cell. In rev-vdW-DF2's tests of this slab with Cl, CO and an adatom, a finer k-mesh than the energies' moved an energy of adsorption by up to 0.03 eV (1.4%), a wider cell (where the site was the same) by 0.010 eV (0.5%), and more held layers by 0.12 eV (6.2%), where the percentages are of those energies' mean size. Its low work function can bring the program's warning of density in the vacuum, but 7.5 Å more vacuum moved the energies of NH₃, NH₂ and Br by under 0.001 eV (0.1% of their binding). Vibrations are taken on a rigid slab, so by the reduced mass the stretch of a bond to one of its N, other than H's, can be a quarter or more too low.", "method": "Plane-wave PAW DFT in our DFT code. rev-vdW-DF2 made the structures and vibrations, from starts that learned potentials proposed, and r²SCAN+rVV10, optB88-vdW and RPBE are single points on those structures. optB88-vdW is close kin to rev-vdW-DF2, so their agreement shows little, and RPBE has no dispersion, so it binds large fragments too weakly. A star marks what is adsorbed. Each fragment is alone in its cell on a clean face, where a film that grows is crowded and rough. Energies are electronic, with no zero-point energy unless they say so. The slab is Ti48N48, with its lowest 48 atoms held, in a cell of 1.07 nm² by 22.5 Å, with a dipole correction. Its k-mesh is 2×2 shifted for structures and 3×3 for energies, which are extrapolated from a Gaussian smearing of 0.2 eV. Each energy had a search for lower electronic states. rev-vdW-DF2's also tested for a magnet, and the other methods have spin only where it found one. Wavenumbers are with the slab held still, so by the reduced mass the stretch of a bond to one of its atoms is too low, by up to about half where that atom is much the lighter. Reactants and products are each at their lowest found, and apart, from runs that aren't among those timed here. Atoms count as bonded within 1.22 times the sum of their covalent radii plus 0.1 Å, and hollows of different stacking aren't told apart.", "search": "The learned potential PET-MAD began 18 scans and 40 guesses with the bonds half made, and refined the lowest, which it also tried at 24 other places. Another learned potential climbed from 32 copies of the lowest tops. DFT tried 2 of the lowest paths, and a lower one may exist. Moves between sites and conformers are taken to be faster than the step. One calculator jumped between all these structures, which is the likely cause of any warning on its trajectory's energy.", "known_errors": ["Against 15 barriers of small molecules on Ru, Rh, Ir and NiAl, derived from measurements (three are those of functionals that match molecular beams, one of them RPBE), the mean absolute error was 0.41 eV (46% of the mean size) in rev-vdW-DF2, 0.50 (55%) in r²SCAN+rVV10, 0.35 (39%) in optB88-vdW and 0.16 (18%) in RPBE. On average rev-vdW-DF2 put the 7 from the gas 0.56 eV (77%) too low, the 5 splittings on the surface 0.29 eV (31%) too low and the 3 recombinations 0.28 eV (22%) too high. In rev-vdW-DF2, 29 differences between them of over 0.2 eV (0.87 on average) were 58% off, and 86% had the right sign. So rev-vdW-DF2 missed our pass mark (0.2 eV and 25%, with differences under 50% off and 85% right in sign). RPBE met it. Trends between faces are barely tested. No measured case had a halogen, a precursor or a large ligand, or was on Mo or a silicide.", "In all 26 whole reactions that were checked against tabulated enthalpies (of metal halides, carbonyls and RuO₄), all four methods put the way from the gaseous precursor to the film too far uphill, by a mean 1.6 to 1.9 eV a molecule (47% to 57% of the mean size). Their spread doesn't show this error, and how it's shared among the steps is unknown.", "A random 162 steps were searched again on PET-MAD alone, about three times as hard and from another seed. In rev-vdW-DF2 its top was over 0.1 eV lower (about 14% of a typical barrier) in 24, and that much higher in 11. Only 10 of the lower ones were converged saddles that lead to the products, and those were at most 0.5 eV lower.", "As a test of the program alone, VASP made r²SCAN+rVV10 single points on the same structures for 1099 steps of smaller fragments without spin. Its barriers differed from our DFT code's by a mean 0.004 eV (0.6% of their mean size), and by at most 0.03."], "outcome": "The top is a saddle that was converged on DFT's forces, with a negative curvature along its mode. DFT relaxations from its two sides gave the structures before and after it. Those could stop at 0.05 eV/Å, so either may be a shelf and no true minimum.", "top_above_the_reactants_eV": {"rev-vdW-DF2": 1.2, "r²SCAN+rVV10": 1.22, "optB88-vdW": 1.27, "RPBE": 1.3, "range": "0.10 eV, 8% of their mean size (0.07 eV without RPBE)"}, "reaction_energy_eV": {"rev-vdW-DF2": 0.73, "r²SCAN+rVV10": 0.55, "optB88-vdW": 0.62, "RPBE": 0.68, "range": "0.18 eV, 28% of their mean size (0.18 eV without RPBE)", "signs": "agree"}, "rates": {"about": "By transition-state theory, at kT/h over the highest in free energy of the top and the two sides, with no tunnelling, diffusion or count of equivalent paths. Where two fragments meet, a constant is per site, and is to be multiplied by both coverages. The adsorbate's atoms vibrate harmonically on a rigid slab, with imaginary modes and those under 50 cm⁻¹ raised to that, which understates the entropy of what is loosely bound.", "°C": [200, 300, 400], "forward": {"rev-vdW-DF2_zero_point_change_to_the_top_eV": -0.1, "rev-vdW-DF2_prefactor_over_the_top_at_300_°C_per_s": "1.7e+12", "log10_rate_constant_per_s": {"rev-vdW-DF2": [0.5, 2.5, 3.9], "r²SCAN+rVV10": [0.2, 2.3, 3.8], "optB88-vdW": [-0.2, 1.9, 3.5], "RPBE": [-0.6, 1.7, 3.2], "range": [1.1, 0.8, 0.7], "range_without_RPBE": [0.7, 0.6, 0.4]}}, "backward": {"rev-vdW-DF2_zero_point_change_to_the_top_eV": -0.01, "rev-vdW-DF2_prefactor_over_the_top_at_300_°C_per_s": "5.4e+12", "log10_rate_constant_per_s": {"rev-vdW-DF2": [7.7, 8.6, 9.2], "r²SCAN+rVV10": [5.6, 6.9, 7.8], "optB88-vdW": [5.9, 7.1, 7.9], "RPBE": [6.2, 7.3, 8.1], "range": [2.1, 1.7, 1.4], "range_without_RPBE": [2.1, 1.7, 1.4]}}}, "in_rev-vdW-DF2": {"apart": {"Ti(NH)Cl2*": "Ti to 1 N and 4 Ti; Cl to 1 Ti (×2); N to 1 Ti", "TiNCl2*": "Ti to 1 N and 4 Ti; Cl to 1 Ti (×2); N to 1 Ti", "H*": "H to 1 Ti"}, "along_the_path": {"before": {"eV_against_the_top_on_the_structures_mesh": -1.18, "parting_N4–H5_Å": 1.02, "bonded": "Ti to 1 N and 4 Ti; Cl to 1 Ti (×2); N to 1 Ti"}, "top": {"eV_against_the_top_on_the_structures_mesh": 0.0, "parting_N4–H5_Å": 1.36, "bonded": "Ti to 1 N and 4 Ti; Cl to 1 Ti (×2); N to 1 Ti; H to 1 N and 1 Ti"}, "after": {"eV_against_the_top_on_the_structures_mesh": -0.31, "parting_N4–H5_Å": 2.08, "bonded": "Ti to 1 N and 4 Ti; Cl to 1 Ti (×2); N to 1 Ti; H to 1 N"}}, "at_the_top": {"bonds_to_the_slab_Å": {"Ti1–N(s)": [1.98], "Ti1–Ti(s)": [2.81, 3.02, 3.11, 3.34], "Cl2–Ti(s)": [2.63], "Cl3–Ti(s)": [2.69], "N4–Ti(s)": [2.01], "H5–N(s)": [1.3], "H5–Ti(s)": [2.04]}, "own_bonds_Å": {"Ti1–Cl2": 2.35, "Ti1–Cl3": 2.34, "Ti1–N4": 1.75}, "bader_charge_e": -0.46, "bader_charges_e": {"Ti1": 1.72, "Cl2": -0.69, "Cl3": -0.68, "N4": -1.23, "H5": 0.42}, "work_function_eV": {"clean": 3.17, "with_it": 4.1}, "d_band_centre_of_the_bonded_atoms_when_clean_eV": 0.79, "largest_move_of_a_slab_atom_Å": 0.24, "wavenumbers_cm-1": "1421i 71 88 118 139 150 187 249 338 347 402 513 820 967 1349", "structure_Å": "Ti1 0.00 0.00 2.04; Cl2 0.84 -2.13 2.59; Cl3 0.37 2.24 2.59; N4 -1.74 -0.03 1.92; H5 -2.06 1.06 1.16; Ti(s) -0.02 2.17 -0.07; Ti(s) 2.49 0.40 -0.15; Ti(s) -1.83 -0.60 -0.01; Ti(s) 0.79 -2.17 -0.04; N(s) 0.34 -0.01 0.10; N(s) -2.19 1.69 0.04"}}, "run_times": ["a search for a fragment's poses with the learned potential PET-MAD (101 atoms): 287 s on 16 vCPUs (Intel Xeon).", "a search for a step's saddles with the learned potential PET-MAD (101 atoms): 909 s on 16 vCPUs (AMD EPYC).", "rev-vdW-DF2 search for a saddle and its ends in our DFT code, with the learned potential PET-MAD choosing the steps (101 atoms): 449 s on 16 vCPUs (AMD EPYC).", "rev-vdW-DF2 relaxation of a slab in our DFT code (96 atoms): 72 s on 16 vCPUs (Intel Xeon).", "rev-vdW-DF2 single point on a slab in our DFT code, with a search for lower electronic states, 3 runs (96 to 101 atoms): 50 to 323 s each on 16 vCPUs (AMD EPYC, Intel Xeon).", "r²SCAN+rVV10 single point on a slab in our DFT code, with a search for lower electronic states, 2 runs (96 to 101 atoms): 131 to 341 s each on 16 vCPUs (AMD EPYC, Intel Xeon).", "optB88-vdW single point on a slab in our DFT code, with a search for lower electronic states, 2 runs (96 to 101 atoms): 105 to 116 s each on 16 vCPUs (Intel Xeon).", "RPBE single point on a slab in our DFT code, with a search for lower electronic states, 2 runs (96 to 101 atoms): 38 to 47 s each on 16 vCPUs (AMD EPYC, Intel Xeon).", "searches for saddles and their ends with a learned potential, and not DFT (101 atoms): 16 s on one shared H100.", "rev-vdW-DF2 force constants of an adsorbate by finite differences in our DFT code (101 atoms): 1,147 s on 16 vCPUs (Intel Xeon)."]}